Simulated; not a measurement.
{"material": "amorphous SiO₂/largely crystalline HfO₂ with an oxide layer of 75% B and 25% Ba", "family": "dipole layers between amorphous silica and largely crystalline hafnia", "design": {"dopant": "B", "codopant": "Ba", "share": 25}, "added_cations_1e14_per_cm2": {"B": 5.44, "Ba": 1.81}, "method": "Learned potentials made this structure. NEP89 quenched the two films, and PET-MAD relaxed them, and then, with every mass set to 25 u, melted the middle of the stack at 5000 K, held it at 3200 K for 4.5 ps, cooled it to 1400 K in 9 ps and then to 100 K, and relaxed it. r²SCAN at 500 eV (PAW, Γ point, dipole correction) then relaxed it for up to 12 steps, towards 0.12 eV/Å. Atoms tagged 0 stayed where the potentials put them, and those tagged 2 moved as one body. The undoped stacks' and crystalline oxides' values were calculated beforehand in the DFT code, with the same PAW files. A threshold shift is the vacuum step of a blank, which is the same stack with a layer of HfO₂, less this stack's.", "check_against_measurements": "This method missed its check: for six elements, differences between mean shifts were 0.32 V off, where 0.25 was allowed and predicting no change gives 0.44. That supports a large change's direction, and not its size. The other quantities are unchecked. No measured shift was compared for B. No measured shift was compared for Ba.", "limits": "There is no silicon channel, gate metal or fixed charge, and the layer was put at the interface by hand. The potentials have no explicit long-range electrostatics. PET-MAD's energies favour large dipoles more than r²SCAN's do, so it probably exaggerates differences between layers. The slab's free faces can set its gap. The melt's height is fixed by an assumed volume for each oxide, which the added thickness mostly repeats.", "note": "This is one small glass. Its step scatters from glass to glass by 0.6 to 1.2 V, depending on the layer, so only the mean of many is a prediction. A state's shares are as the DFT code divides it among the atoms, and another division would give other shares.", "zero_of_the_shifts": "The blank only adds HfO₂ to HfO₂, which should shift nothing, yet its vacuum step lies 0.26 ± 0.05 V from that of the stack with no layer, for an unknown cause. So the zero of these shifts is unsure by about that much, and those from the blank were mostly more negative than the measured ones.", "threshold_shift_of_all_cells_V": {"mean": -0.662, "standard_error": 0.083, "cells": 128, "mean_from_the_stack_with_no_layer": -0.397}, "r2SCAN": {"vacuum_step_hafnia_less_silica_eV": -0.384, "slab_gap_eV": 4.081, "highest_filled_state_shares": {"O": 0.92, "Si": 0.0, "Hf": 0.06, "Ba": 0.01, "B": 0.0}, "lowest_empty_state_shares": {"O": 0.68, "Si": 0.29, "Hf": 0.01, "Ba": 0.01, "B": 0.01}, "threshold_shift_V": -1.407, "largest_force_left_eV_per_angstrom": 0.118, "dopants": {"B": {"effective_coordination_number": 2.97, "oxygen_bond_angstrom": 1.376, "share_of_its_oxygens_on_Si": 0.0, "share_of_its_oxygens_on_Hf": 0.8}, "Ba": {"effective_coordination_number": 4.97, "oxygen_bond_angstrom": 2.723, "share_of_its_oxygens_on_Si": 0.27, "share_of_its_oxygens_on_Hf": 0.73}}, "Si_O_Si_bridges": 47, "oxygens_on_one_Si": 2, "O_O_bonds": 0}, "structure_from_the_learned_potentials": {"cell_angstrom": [10.5, 10.5, 29.0], "elements": "O O Si O Si O Si O O O O Si O Si O O Si O O O O O O Si O O O O Si O O O Si Si Si O O Si O O Si O Si O O Si Si O O Si O Si Si O Si Si O O O O O O O O O O O Si O O Si Si Hf O O Hf O Hf Hf O O O O O O Hf O Hf O O O O O Hf Hf O Hf Hf O O Hf Hf O O Hf Hf Hf O O Hf O Hf O O O O O O Hf Hf O O O Hf O Hf O O O O O O O O O O O O Hf O O O Hf Hf O O Ba O O O O B O B O O Ba B B O B O B", "tags": "1110001100010010101011111100111101111010010011000101000010111001101101012222221122122222112122221221112112112121112222121212112111211111211211211111111111111111111", "positions_angstrom": [[7.096, 2.687, 10.462], [3.485, 5.416, 10.226], [0.594, 6.282, 10.828], [10.055, 2.446, 9.057], [4.059, 4.326, 6.107], [10.076, 6.903, 7.899], [3.206, 5.976, 11.727], [8.071, 1.297, 12.507], [9.13, 8.247, 6.021], [6.52, 6.773, 7.862], [8.006, 0.011, 5.953], [4.358, 8.716, 10.784], [5.602, 4.932, 6.042], [1.937, 6.441, 5.8], [1.409, 7.222, 9.781], [5.473, 0.71, 6.69], [6.857, 5.364, 12.302], [7.048, 4.171, 8.094], [7.994, 6.534, 12.196], [9.766, 10.467, 7.806], [9.006, 0.357, 10.25], [5.646, 8.078, 10.062], [1.644, 0.6, 10.18], [3.084, 0.509, 9.413], [4.872, 3.477, 9.399], [10.139, 7.407, 11.418], [3.003, 5.303, 5.261], [2.064, 6.485, 7.425], [9.046, 0.181, 11.846], [7.277, 3.847, 12.767], [2.044, 3.434, 9.364], [3.812, 5.232, 12.992], [3.913, 1.186, 6.534], [8.598, 7.767, 11.359], [6.402, 3.91, 9.618], [4.694, 9.864, 11.92], [1.605, 5.87, 11.989], [9.46, 9.825, 6.316], [6.413, 5.166, 10.711], [7.665, 1.368, 8.147], [1.809, 9.397, 6.057], [8.13, 7.818, 9.815], [6.841, 5.403, 7.039], [6.835, 9.361, 8.066], [8.441, 9.189, 12.159], [0.544, 3.374, 9.979], [6.793, 7.977, 8.921], [0.389, 10.054, 5.532], [3.007, 0.001, 5.824], [4.292, 0.94, 11.909], [3.948, 2.685, 5.815], [3.456, 4.214, 9.153], [1.074, 7.456, 8.26], [0.328, 6.162, 5.494], [9.141, 1.09, 8.822], [9.542, 6.713, 6.372], [2.754, 1.176, 12.554], [3.537, 4.511, 7.588], [3.532, 9.443, 9.561], [5.472, 1.866, 12.53], [10.475, 4.902, 10.181], [3.166, 1.264, 7.979], [1.465, 8.93, 7.62], [0.725, 2.68, 11.452], [3.644, 7.555, 11.645], [2.218, 7.992, 5.295], [0.106, 0.333, 12.354], [6.978, 2.413, 12.075], [8.254, 5.712, 6.259], [4.122, 1.319, 10.357], [6.946, 0.243, 7.196], [1.325, 1.185, 11.677], [9.871, 8.795, 23.301], [2.867, 2.298, 21.732], [8.116, 4.702, 23.728], [8.12, 0.888, 22.213], [9.866, 2.3, 21.729], [4.618, 0.888, 22.216], [4.673, 5.017, 18.233], [9.672, 3.331, 17.687], [2.868, 7.546, 21.716], [1.119, 9.94, 23.733], [8.12, 6.584, 20.043], [8.122, 9.944, 23.734], [9.87, 5.018, 21.913], [6.37, 8.796, 23.305], [6.368, 10.272, 21.924], [1.121, 6.133, 22.196], [1.002, 3.604, 19.658], [8.158, 1.059, 20.184], [4.616, 9.943, 23.739], [1.064, 8.844, 19.779], [9.874, 7.546, 21.713], [2.87, 3.551, 23.314], [6.369, 3.554, 23.309], [8.117, 2.258, 23.685], [2.925, 2.52, 19.615], [9.868, 3.552, 23.311], [9.871, 10.272, 21.917], [0.09, 7.473, 14.573], [4.691, 10.3, 18.411], [8.037, 4.952, 17.985], [4.62, 2.256, 23.689], [4.645, 3.656, 19.837], [6.356, 7.7, 19.516], [1.119, 0.887, 22.211], [9.804, 2.399, 19.568], [1.121, 6.37, 20.049], [1.119, 7.497, 23.672], [9.857, 7.669, 19.53], [1.12, 4.696, 23.729], [1.219, 5.093, 18.282], [8.18, 3.566, 19.74], [6.649, 0.618, 18.542], [6.369, 5.019, 21.908], [8.122, 7.504, 23.667], [6.364, 2.298, 21.729], [2.871, 5.016, 21.915], [2.902, 7.693, 19.605], [8.12, 6.136, 22.194], [2.843, 6.306, 18.107], [4.621, 4.7, 23.73], [0.893, 0.842, 16.641], [2.869, 8.794, 23.304], [1.076, 1.085, 19.931], [4.452, 6.243, 14.684], [1.115, 2.253, 23.686], [4.624, 6.372, 19.985], [7.973, 9.164, 19.429], [9.298, 0.075, 15.928], [6.371, 7.549, 21.715], [2.553, 7.052, 14.771], [6.298, 3.642, 17.949], [4.681, 8.901, 19.898], [8.221, 5.163, 16.145], [2.932, 3.78, 18.013], [4.623, 7.503, 23.667], [6.119, 6.011, 13.572], [6.378, 2.474, 19.606], [2.869, 10.271, 21.92], [9.903, 6.148, 18.174], [4.62, 1.169, 20.071], [4.62, 6.135, 22.194], [1.385, 10.266, 18.361], [6.408, 6.211, 18.121], [10.102, 8.979, 17.617], [8.102, 7.322, 15.115], [9.126, 0.504, 18.259], [4.741, 10.202, 16.291], [4.463, 4.966, 16.122], [5.843, 8.68, 17.625], [5.272, 8.946, 16.352], [5.296, 7.963, 15.401], [10.333, 3.395, 16.45], [10.048, 2.394, 15.503], [0.865, 4.254, 16.344], [3.062, 2.5, 15.782], [9.46, 10.104, 17.228], [10.238, 1.116, 15.957], [2.933, 9.086, 18.082], [1.304, 7.245, 14.658], [3.038, 1.121, 18.126], [7.906, 0.078, 19.115]]}, "structure_after_r2SCAN": {"cell_angstrom": [10.5, 10.5, 29.0], "elements": "O O Si O Si O Si O O O O Si O Si O O Si O O O O O O Si O O O O Si O O O Si Si Si O O Si O O Si O Si O O Si Si O O Si O Si Si O Si Si O O O O O O O O O O O Si O O Si Si Hf O O Hf O Hf Hf O O O O O O Hf O Hf O O O O O Hf Hf O Hf Hf O O Hf Hf O O Hf Hf Hf O O Hf O Hf O O O O O O Hf Hf O O O Hf O Hf O O O O O O O O O O O O Hf O O O Hf Hf O O Ba O O O O B O B O O Ba B B O B O B", "tags": "1110001100010010101011111100111101111010010011000101000010111001101101012222221122122222112122221221112112112121112222121212112111211111211211211111111111111111111", "positions_angstrom": [[7.067, 2.604, 10.437], [3.499, 5.422, 10.132], [0.608, 6.252, 10.806], [10.055, 2.446, 9.057], [4.059, 4.326, 6.107], [10.076, 6.903, 7.899], [3.222, 5.932, 11.643], [8.039, 1.213, 12.486], [9.13, 8.247, 6.021], [6.52, 6.773, 7.862], [8.006, 0.011, 5.953], [4.35, 8.686, 10.761], [5.602, 4.932, 6.042], [1.937, 6.441, 5.8], [1.421, 7.21, 9.771], [5.473, 0.71, 6.69], [6.894, 5.284, 12.249], [7.048, 4.171, 8.094], [8.047, 6.434, 12.116], [9.766, 10.467, 7.806], [9.019, 0.336, 10.236], [5.656, 8.065, 10.063], [1.628, 0.555, 10.161], [3.074, 0.48, 9.402], [4.869, 3.413, 9.362], [10.163, 7.383, 11.391], [3.003, 5.303, 5.261], [2.064, 6.485, 7.425], [9.032, 0.121, 11.829], [7.317, 3.775, 12.719], [2.057, 3.392, 9.372], [3.862, 5.104, 12.83], [3.913, 1.186, 6.534], [8.616, 7.707, 11.324], [6.398, 3.843, 9.597], [4.673, 9.83, 11.895], [1.63, 5.804, 11.939], [9.46, 9.825, 6.316], [6.419, 5.096, 10.671], [7.665, 1.368, 8.147], [1.809, 9.397, 6.057], [8.144, 7.787, 9.782], [6.841, 5.403, 7.039], [6.835, 9.361, 8.066], [8.434, 9.125, 12.116], [0.554, 3.351, 9.983], [6.793, 7.977, 8.921], [0.389, 10.054, 5.532], [3.007, 0.001, 5.824], [4.274, 0.902, 11.9], [3.948, 2.685, 5.815], [3.464, 4.168, 9.136], [1.074, 7.456, 8.26], [0.328, 6.162, 5.494], [9.141, 1.09, 8.822], [9.542, 6.713, 6.372], [2.728, 1.133, 12.539], [3.537, 4.511, 7.588], [3.542, 9.419, 9.527], [5.454, 1.83, 12.511], [10.485, 4.879, 10.154], [3.166, 1.264, 7.979], [1.465, 8.93, 7.62], [0.722, 2.639, 11.448], [3.634, 7.516, 11.603], [2.218, 7.992, 5.295], [0.09, 0.281, 12.343], [6.968, 2.346, 12.056], [8.254, 5.712, 6.259], [4.095, 1.293, 10.355], [6.946, 0.243, 7.196], [1.302, 1.132, 11.657], [9.631, 8.662, 22.991], [2.627, 2.164, 21.422], [7.876, 4.568, 23.418], [7.88, 0.754, 21.903], [9.625, 2.167, 21.42], [4.378, 0.754, 21.906], [4.44, 4.889, 17.99], [9.402, 3.2, 17.392], [2.628, 7.412, 21.406], [0.879, 9.806, 23.423], [7.884, 6.438, 19.72], [7.882, 9.811, 23.424], [9.629, 4.885, 21.603], [6.13, 8.663, 22.995], [6.128, 10.139, 21.614], [0.881, 6.0, 21.886], [0.753, 3.481, 19.357], [7.926, 0.922, 19.876], [4.376, 9.81, 23.429], [0.809, 8.731, 19.43], [9.634, 7.413, 21.403], [2.63, 3.418, 23.004], [6.128, 3.421, 22.999], [7.877, 2.125, 23.375], [2.672, 2.389, 19.314], [9.627, 3.419, 23.002], [9.63, 10.139, 21.607], [0.105, 7.571, 14.367], [4.446, 10.179, 18.12], [7.788, 4.82, 17.718], [4.38, 2.123, 23.379], [4.402, 3.516, 19.561], [6.122, 7.577, 19.214], [0.879, 0.753, 21.902], [9.56, 2.275, 19.272], [0.884, 6.251, 19.736], [0.879, 7.364, 23.362], [9.617, 7.54, 19.218], [0.879, 4.562, 23.419], [0.984, 4.972, 17.988], [7.942, 3.436, 19.467], [6.412, 0.492, 18.25], [6.129, 4.886, 21.598], [7.882, 7.37, 23.357], [6.124, 2.165, 21.419], [2.631, 4.883, 21.605], [2.654, 7.577, 19.288], [7.88, 6.003, 21.884], [2.605, 6.19, 17.803], [4.38, 4.567, 23.42], [0.625, 0.755, 16.319], [2.629, 8.661, 22.994], [0.84, 0.961, 19.607], [4.421, 6.161, 14.517], [0.875, 2.12, 23.376], [4.38, 6.247, 19.685], [7.742, 9.036, 19.124], [9.04, -0.035, 15.609], [6.131, 7.416, 21.405], [2.541, 6.999, 14.539], [6.067, 3.519, 17.683], [4.431, 8.773, 19.593], [8.005, 5.051, 15.884], [2.69, 3.67, 17.733], [4.382, 7.369, 23.357], [6.133, 5.959, 13.469], [6.142, 2.336, 19.316], [2.629, 10.137, 21.61], [9.676, 6.039, 17.86], [4.371, 1.036, 19.757], [4.379, 6.002, 21.884], [1.143, 10.157, 18.024], [6.158, 6.093, 17.824], [9.812, 8.825, 17.26], [8.106, 7.296, 15.009], [8.885, 0.37, 17.941], [4.579, 10.101, 16.004], [4.283, 4.841, 15.888], [5.661, 8.58, 17.363], [5.153, 8.868, 16.076], [5.268, 7.906, 15.115], [10.05, 3.284, 16.152], [9.747, 2.294, 15.199], [0.604, 4.122, 16.055], [2.805, 2.453, 15.488], [9.204, 9.979, 16.907], [9.961, 1.02, 15.643], [2.692, 8.97, 17.76], [1.305, 7.266, 14.438], [2.792, 1.005, 17.805], [7.672, -0.049, 18.806]]}, "run_times": ["melt and quench of 2 cells with the learned potential PET-MAD, 64 runs (163 atoms): 2,264 to 5,945 s each on 4 vCPUs (AMD EPYC, Intel Xeon).", "r²SCAN relaxation, 128 runs (163 atoms): 100 to 1,123 s each on 16 vCPUs (AMD EPYC, Intel Xeon).", "HSE06 single point, 4 runs (163 atoms): 363 to 443 s each on 16 vCPUs (AMD EPYC)."]}